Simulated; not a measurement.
{"formula": "ZnAlCrS4", "space_group": "Imma", "property": "magnetocrystalline anisotropy and orbital moments", "method": {"name": "r²SCAN with spin–orbit coupling, in the projected form, by second variation, without the spins' canting", "program": "dft", "known_error": "On insulators with first-row d³ or high-spin d⁵ ions in our tests, it missed the measured anisotropy by up to 0.35 meV per magnetic atom. On eight of those in the DFT code, second variation missed by up to 0.13 meV, which was half of that crystal's measured value, and gave the wrong sign for one with a tiny anisotropy. r²SCAN has no unique form for spins that can tilt. On 60 random magnets with small cells, in the DFT code but with older PAW data and coarser k-meshes, the spin–orbit part in its multicollinear form, which we trust less, differed from the projected form's by a median of 21%, and had the other sign for 6."}, "notes": ["In the calculated order, spins are parallel out to 3.54 Å, and opposed in all of the Cr–Cr pairs at 6.13 Å and in 2/3 at 7.08 Å. The real crystal's pattern can be another.", "The anisotropy is for 0 K, and includes the dipolar energy. We haven't tested the orbital moments against measurements.", "An element's sites are numbered as they come in the structure.", "The remaining notes are on the crystal's structure and ground state.", "r²SCAN can choose the wrong magnetic order, or give one to a crystal that really has none."], "caution": "Some of these results are doubtful; see the notes after them.", "structure": {"cell": {"a": 7.068, "b": 7.078, "c": 10.013}, "sites": [["Zn", "4e", 0, 0.25, 0.6262], ["Al", "4c", 0.25, 0.25, 0.25], ["Cr", "4a", 0, 0, 0], ["S", "8h", 0, 0.0191, 0.2406], ["S", "8i", 0.2317, 0.25, 0.0099]], "relaxed_in": "r²SCAN", "starting_structure": "a calculated one from the Materials Project"}, "values": {"anisotropy_constant_MJ_per_m3": 0.039, "anisotropy_energy_meV_per_magnetic_atom": 0.031, "easy_axis": "b", "hard_axis": "a", "direction_is_clear_of_the_known_error": false, "orbital_moments_μB": {"spins along b": {"Cr": -0.016}, "spins along c": {"Cr": -0.016}}}, "ground_state": {"method": "r²SCAN", "program": "dft", "energy_above_hull_meV_per_atom": 0, "magnetic_order": "antiferromagnetic"}, "notes_on_the_results": {"notes": ["Spin–orbit coupling is added to the collinear state by second variation. In r²SCAN the spin moments within atomic spheres are Cr ±2.74, S2 ±0.04 μB. Without spin–orbit coupling, and on a rough k-mesh, the gap is about 1.9 eV.", "The easiest direction comes out as b. Spins along c cost 0.0307 meV per magnetic atom more, and along a, the hardest, 0.0454. The barrier between the first two is K = 0.0393 MJ/m³. K is less than semilocal functionals usually miss by in an insulator, so which direction is easier isn't settled.", "In meV per magnetic atom, the energy along c less that along b is made of −0.014 from spin–orbit coupling in second variation and +0.045 from the dipolar fields between the atoms (without a sample's shape). Half the change in each element's spin–orbit energy is Zn +0.001, Al +0.000, Cr −0.013, S −0.002. That splits what two elements cause together equally between them, and would add up to the first part if second order were exact.", "Orbital moments are means over a site's atoms, projected on orthogonalised (Löwdin) atomic orbitals, in second variation, and positive where parallel to the atom's spin.", "The dipolar part is summed over the spin density of the run without spin–orbit coupling. It leaves out each atom's field on itself, taking an atom to be all the points that lie nearest to it. With touching spheres as the atoms, it would be +0.044 meV per magnetic atom, in place of +0.045.", "In its projected form, r²SCAN sees the spin density only along the direction that is being tested, so a tilt of the spins away from that direction has no exchange field. Symmetry lets the spins cant when they lie along some of these directions. The projected form leaves out the energy of that canting, which can exceed the whole anisotropy, and reverse its sign. Second variation in the multicollinear form, which includes canting but can also give an ion a false anisotropy, above all one of spin ½, would make the whole energy along c less that along b +0.0339 meV per magnetic atom, in place of +0.0307.", "The finest k-mesh has 192 points, with a smearing of 0.05 eV. The directions are compared by their free energies at that smearing. The PAW data and the cutoff, of 528 eV, are the defaults of the DFT code.", "The remaining notes are on the crystal's structure and ground state.", "Without a U, the gap in r²SCAN of a compound with moments on an open d shell can be several times too narrow."]}, "run_times": {"this_property": ["r²SCAN single point (28 atoms, 24 k-points, spin-polarised): 17 s on 8 vCPUs (Intel Xeon).", "NumPy and SciPy, dipolar sum over the spin density: 17 s on 8 vCPUs (Intel Xeon).", "r²SCAN single point with force-theorem magnetic anisotropy, continued from the converged state, 3 runs (28 atoms, 24 k-points, spin-polarised): from 2.3 min to 7.2 min (192-point k-mesh for the non-self-consistent bands) on 8 vCPUs (Intel Xeon), summing to 13 min.", "Together these used 1.9 vCPU-hours."]}}